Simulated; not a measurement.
{"formula": "CsI", "space_group": "Fm-3m", "property": "refractive index and optical absorption", "method": {"name": "r²SCAN+rVV10 by independent particles, moved to HSE06's gap, without excitons, local fields, phonons or spin–orbit coupling", "program": "dft", "known_error": "In our tests on 54 crystals with direct gaps over 1.2 eV, it missed the refractive index measured below the gap by 3% on average, while Abbe numbers were about a quarter too high, and absorption near the edge was often only half the measured."}, "notes": ["The onsets rest on HSE06's gap, which is too narrow in such halides, and leave out excitons, which lower a real edge and so take back part of that error. In our tests on five, that gap lay from 1.5 eV under the measured edge of absorption to 0.3 above it.", "The remaining notes are on the crystal's structure and ground state.", "A real form can lie above another if it is made at high pressure or temperature. DFT can also misrank two forms, as r²SCAN puts rutile above anatase, and hcp Co above bcc.", "The gap of a halide in r²SCAN+rVV10 is typically 25 to 35% too narrow, by our tests.", "With spin–orbit coupling a gap in r²SCAN+rVV10 is usually too narrow, so it needn't be nearer the real one than the gap without."], "caution": "Some of these results are doubtful; see the notes after them.", "structure": {"cell": {"a": 7.674}, "sites": [["Cs", "4a", 0, 0, 0], ["I", "4b", 0.5, 0.5, 0.5]], "relaxed_in": "r²SCAN+rVV10", "starting_structure": "a calculated one from the Materials Project"}, "values": {"refractive_index_at_long_wavelengths": 1.7, "electronic_permittivity": 2.88, "refractive_index_at_589_nm": 1.73, "abbe_number": 27, "onset_of_direct_absorption_at_1_per_μm_eV": 5.0, "onset_above_band_gap_eV": 0.01, "onset_of_direct_absorption_at_10_per_μm_eV": 5.38, "direct_absorption_at_589_nm_per_μm": 0, "efficiency_of_an_ideal_solar_cell_0.5_μm_thick_by_direct_absorption_percent": 0.0}, "measured": ["Measured on CsI (Pm-3m): electronic permittivity 3.07.", "Measured on CsI (Pm-3m): electronic permittivity 3.04 (infrared optical spectra).", "Measured on CsI (Pm-3m): electronic permittivity 3.09 (low temperature).", "Measured on CsI (Pm-3m): refractive index 1.8 (298 K, Tl-activated).", "Measured on CsI (Pm-3m): refractive index 1.84 (emission peak 420 nm).", "Measured on CsI (Pm-3m): refractive index 1.74."], "ground_state": {"method": "r²SCAN+rVV10", "program": "dft", "energy_above_hull_meV_per_atom": 41, "magnetic_order": "none"}, "notes_on_the_results": {"notes": ["Every transition is moved up by 0.54 eV, which makes the least direct gap 4.99 eV, as in HSE06. That is also its band gap.", "The transition across r²SCAN+rVV10's least direct gap, at Γ, is allowed: its Kane energy 2|p|²/m is 7.00 eV, as a mean over polarisations. That is summed over the 3 transitions within about 0.03 eV of the lowest.", "Up to 12 eV, the mean ε₂, smoothed, has peaks of 4.2 at 7.0 eV, 5.5 at 8.4 eV and 1.3 at 10.6 eV.", "Spin–orbit coupling, which is left out, narrows the least direct gap by 0.34 eV, and may move the onsets by as much.", "The remaining notes are on the crystal's structure and ground state.", "The crystal lies 41 meV per atom above another structure of this formula, a measured one (COD 9008790) in space group Pm-3m."]}, "run_times": {"this_property": ["HSE06 single point (2 atoms, 4×4×4 k-mesh): 6 s on 16 vCPUs (AMD EPYC).", "r²SCAN+rVV10 single point with independent-particle optics, 2 runs (2 atoms, 5×5×5 k-mesh): 6 s (1 k-point for the optics, 9 empty bands) and 12 s (19 empty bands) on 4 vCPUs (AMD EPYC).", "Together these used 2.8 vCPU-minutes."]}}